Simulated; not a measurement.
{"formula": "RbNaPuBr6", "space_group": "P-31c", "property": "band gap", "method": {"name": "HSE06, without phonons or spin–orbit coupling", "program": "dft", "known_error": "We have no test on such magnets, and in our tests on four magnetic dioxides of actinides HSE06 missed the measured gap by 0.3 eV on average."}, "notes": ["The least direct gap is taken within one spin.", "HSE06's band edges were sought on its k-mesh, at points where the ground state's bands lie at or near their edges, and where its own levels pointed to a narrower gap. So a place that symmetry doesn't fix is usually taken from those bands, and is only rough.", "Spin–orbit coupling, which is left out, splits a partly filled f shell, and may change this gap markedly.", "Coordinates of k are in the reciprocal axes of the conventional cell.", "The remaining notes are on the crystal's structure and ground state.", "A partly filled 5f shell has several states in r²SCAN, and a calculation can end in one that is up to 0.1 eV per atom above the lowest, with another gap and another ranking of the magnetic orders.", "r²SCAN puts the filled 5f levels of plutonium too high and the empty ones too low, so the real gap may be much wider than r²SCAN's, as it was by 1.5 to 2 eV in our tests of three dioxides.", "r²SCAN+rVV10 can choose the wrong magnetic order, or give one to a crystal that really has none."], "caution": "The crystal's structure or ground state is in some doubt; see the notes after the results.", "structure": {"cell": {"a": 7.456, "c": 13.932}, "sites": [["Rb", "2b", 0, 0, 0], ["Na", "2c", "1/3", "2/3", 0.25], ["Pu", "2d", "2/3", "1/3", 0.25], ["Br", "12i", 0.017, 0.3812, 0.6352]], "relaxed_in": "r²SCAN+rVV10", "starting_structure": "a calculated one from the Alexandria database"}, "values": {"band_gap_eV": 2.27, "gap_type": "indirect, but nearly direct", "valence_top_at": "Γ", "conduction_bottom_at": "M", "least_direct_gap_eV": 2.28, "least_direct_gap_at": "near k = (0.17, 0.17, 0.33)", "band_gap_with_spin_orbit_eV": null}, "ground_state": {"method": "r²SCAN+rVV10", "program": "dft", "energy_above_hull_meV_per_atom": 27, "band_gap_eV": 1.02, "band_gap_with_spin_orbit_eV": 1.05, "magnetic_order": "ferromagnetic", "kind_of_order_is_decided_in_this_method": false}, "notes_on_the_results": {"notes": ["Both edges belong to the majority spin.", "HSE06 with spin–orbit coupling isn't set up here for magnets. The change that the coupling makes in r²SCAN+rVV10 would leave a gap of 2.30 eV, but what it does to this partly filled shell there needn't hold in HSE06.", "The remaining notes are on the crystal's structure and ground state.", "The ground state's moments on plutonium are the spins alone, without the orbital moments that spin–orbit coupling brings. The real moments on plutonium, and their order, may be quite different, or they may vanish.", "The magnetic order is undecided, since the lowest states are too close to rank with confidence.", "A distortion to a lower symmetry strains the crystal by up to 1.5% and shifts atoms by up to 0.06 Å, which is averaged out in the structure that is given."]}, "run_times": {"this_property": ["HSE06 single point with band energies, 2 runs (18 atoms, 12 k-points, bands at 3 k-points, spin-polarised): 8.5 to 44 min each on 32 vCPUs (Intel Xeon).", "PBEsol+U single point, with its SCF unconverged (18 atoms, 4 k-points, spin-polarised): 1.7 min on 4 vCPUs (Intel Xeon).", "PBEsol+U single point, 2 runs (18 atoms, 4 k-points, spin-polarised): 32 to 83 s each on 4 vCPUs (Intel Xeon).", "PBEsol+U search for the lowest filling of the orbitals (18 atoms, 4 k-points, spin-polarised, light settings): 6.0 min on 4 vCPUs (Intel Xeon).", "Together these used 29 vCPU-hours."]}}